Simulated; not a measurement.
{"material": "amorphous Hf₃₉Zr₂₇La₂₆Al₈ oxynitride with 42% N", "family": "amorphous high-κ oxides", "design": {"base": "Hf", "second": "Al", "second_percent": 8, "third": "La", "third_percent": 26, "fourth": "Zr", "fourth_percent": 27, "nitrogen": 42}, "nominal_atomic_percent": {"Al": 3.18, "Hf": 15.52, "La": 10.35, "N": 25.28, "O": 34.91, "Zr": 10.75}, "method": "The learned potential PET-MAD-S 1.6 cooled 6 melts of about 102 atoms (starting temperature 4300 to 4500 K) at 95 to 99 K/ps, with its pressure corrected to DFT's, to 45% of their starting temperature, and then to 300 K in a few ps. r²SCAN+rVV10 then relaxed each glass's atoms and volume at 0 K. Springs kept the hot anions from pairing. So fast a quench leaves more disorder than a real glass has, and the composition may really crystallise or unmix. VASP then calculated the cells in r²SCAN+rVV10 at one k-point, without spin. A cell counts as relaxed if no force is over 0.15 eV/Å. A learned potential proposes how the ions follow a strain or a field, and directions in which it slides are pinned. That can leave one cell's modulus a fifth too high. The moduli are Voigt's averages, an upper bound. Neighbours are counted within 1.32 times the cation's usual distance to its three nearest anions, and their means are over the cations. The mean bond length averages each kind of bond's median. The formation energy is from the elements' crystals and molecules, whose runs had their own cutoff and k-meshes, with no correction. The electrons' responses are plain r²SCAN's. The spectrum is of independent electrons on a finer mesh, with the empty bands raised by HSE06's shift. Tauc's line is fitted where α is 30,000 to 200,000 per cm, and no gap is given where it ends well below the cells' lowest transitions. The index is at 633 nm, from ε∞ in a finite field, with that spectrum's dispersion.", "check_against_measurements": {"summary": "Against measurements on dense films and bulk glasses of oxides and oxynitrides, this method's mean error, and its root-mean-square error in a change, were: density 1% low and 5% (45 cases); Young's modulus 18% low and 21% (29 cases); index 1% high and 3% (34 cases); dielectric constant κ 3% low and 37% (76 cases); Tauc gap 13% low and 23% (31 cases, and 1 with no value). Over amorphous materials of all sorts, they were 1% high and 2% for 50 bond lengths, and 1% high and 13% for 53 coordination numbers. No formation energy or thermal conductivity was compared.", "properties": {"density": {"bar": "met", "least_change_taken_as_resolved": "12%"}, "Young's modulus": {"bar": "missed, with an error in a change of 21% (23% among films), against a bar of 11% and 64% for predicting no change", "least_change_taken_as_resolved": "26%"}, "refractive index": {"bar": "missed, with an error in a change of 4.1% among films, against a bar of 3.5% and 19% for predicting no change", "least_change_taken_as_resolved": "7%"}, "dielectric constant κ": {"bar": "missed, with an error in a change of 37% (45% among films), against a bar of 15% and 90% for predicting no change", "least_change_taken_as_resolved": "57%"}, "Tauc gap": {"bar": "missed, with an error in a change of 23%, against a bar of 9% and 39% for predicting no change", "least_change_taken_as_resolved": "26%"}, "mean bond length": {"bar": "missed, with an error in a change of 2.7% among films, against a bar of 2% and 22% for predicting no change", "least_change_taken_as_resolved": "4%"}, "mean coordination number": {"bar": "missed, with an error in a change of 13% (15% among films), against a bar of 10% and 69% for predicting no change", "least_change_taken_as_resolved": "17%"}}}, "density_g_per_cm3": {"mean": 7.153, "standard_error": 0.044, "cells": 6}, "youngs_modulus_gpa": {"mean": 116.786, "standard_error": 3.734, "cells": 6}, "refractive_index": {"mean": 2.37, "standard_error": 0.005, "cells": 4}, "static_dielectric_constant": {"mean": 23.781, "standard_error": 0.624, "cells": 4}, "tauc_gap_ev": {"mean": 3.321, "standard_error": 0.096, "cells": 4}, "mean_coordination": {"mean": 5.766, "standard_error": 0.061, "cells": 6}, "mean_bond_length_angstrom": {"mean": 2.225, "standard_error": 0.004, "cells": 6}, "formation_energy_ev_per_atom": {"mean": -2.789, "standard_error": 0.007, "cells": 6}, "reuss_lower_bound_on_youngs_modulus_gpa": 85.644, "neighbours": {"Al": {"N": {"number": 2.0, "median_distance_angstrom": 1.871}, "O": {"number": 2.105, "median_distance_angstrom": 1.798}}, "Hf": {"N": {"number": 2.8, "median_distance_angstrom": 2.129}, "O": {"number": 2.789, "median_distance_angstrom": 2.108}}, "La": {"N": {"number": 2.094, "median_distance_angstrom": 2.549}, "O": {"number": 4.5, "median_distance_angstrom": 2.474}}, "N": {"Al": {"number": 0.245, "median_distance_angstrom": 1.871}, "Hf": {"number": 1.716, "median_distance_angstrom": 2.129}, "La": {"number": 0.865, "median_distance_angstrom": 2.549}, "Zr": {"number": 1.206, "median_distance_angstrom": 2.156}}, "O": {"Al": {"number": 0.187, "median_distance_angstrom": 1.798}, "Hf": {"number": 1.238, "median_distance_angstrom": 2.108}, "La": {"number": 1.346, "median_distance_angstrom": 2.474}, "Zr": {"number": 0.883, "median_distance_angstrom": 2.144}}, "Zr": {"N": {"number": 2.833, "median_distance_angstrom": 2.156}, "O": {"number": 2.864, "median_distance_angstrom": 2.144}}}, "spectrum": {"note": "Near and below the gap it includes the defect states that so fast a quench leaves.", "photon_energy_ev": [2.3, 2.8, 3.3, 3.8, 4.3, 4.8, 5.3, 5.8, 6.3], "epsilon_2": [0.0, 0.0, 0.065, 0.516, 1.771, 3.222, 4.325, 5.004, 5.216]}, "notes_on_the_results": {"remarks": ["HSE06's highest filled and lowest empty levels at Γ, which may be a defect's, lie 3.32, 2.94, 3.35, 3.48 eV apart in the cells. It puts the six levels on each side of the gap 0.81 eV further apart, on average, than r²SCAN does.", "Tauc's line is fitted to the cells' mean r²SCAN spectrum of independent electrons, raised by that much, where α is 30,000 to 200,000 cm⁻¹. α first reaches 10,000 cm⁻¹ at 3.50 eV and 100,000 cm⁻¹ at 4.20 eV.", "The cells' own indices are 2.358, 2.371, 2.369, 2.382, and those cells' mean density is 7.141 g/cm³."]}, "run_times": ["melt and quench on the learned potential PET-MAD-S 1.6 (with VASP's single points, to correct its pressure), 6 runs (98 to 103 atoms): 4,350 to 6,603 s each on 4 vCPUs (Intel Xeon).", "r²SCAN+rVV10 relaxation in VASP, 6 runs (98 to 103 atoms): 474 to 2,722 s each on 16 vCPUs (AMD EPYC, Intel Xeon).", "r²SCAN response to a field in VASP, 4 runs (98 to 103 atoms): 1,907 to 5,907 s each on 16 vCPUs (AMD EPYC, Intel Xeon).", "r²SCAN+rVV10 force constants in VASP, 4 runs (98 to 103 atoms): 946 to 1,262 s each on 16 vCPUs (AMD EPYC).", "r²SCAN+rVV10 elastic constants in VASP, 6 runs (98 to 103 atoms): 1,234 to 2,024 s each on 16 vCPUs (AMD EPYC, Intel Xeon).", "HSE06 levels in VASP, 4 runs (98 to 103 atoms): 309 to 565 s each on 16 vCPUs (AMD EPYC, Intel Xeon).", "r²SCAN optical spectrum in VASP, 4 runs (98 to 103 atoms): 850 to 1,733 s each on 16 vCPUs (AMD EPYC)."]}